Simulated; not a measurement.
{"material": "amorphous SiO₂/largely crystalline HfO₂ with an oxide layer of 50% P and 50% Zr", "family": "dipole layers between amorphous silica and largely crystalline hafnia", "design": {"dopant": "Zr", "codopant": "P", "share": 50}, "added_cations_1e14_per_cm2": {"P": 3.63, "Zr": 3.63}, "method": "Learned potentials made this structure. NEP89 quenched the two films, and PET-MAD relaxed them, and then, with every mass set to 25 u, melted the middle of the stack at 5000 K, held it at 3200 K for 4.5 ps, cooled it to 1400 K in 9 ps and then to 100 K, and relaxed it. r²SCAN at 500 eV (PAW, Γ point, dipole correction) then relaxed it for up to 12 steps, towards 0.12 eV/Å. Atoms tagged 0 stayed where the potentials put them, and those tagged 2 moved as one body. The undoped stacks' and crystalline oxides' values were calculated beforehand in the DFT code, with the same PAW files. A threshold shift is the vacuum step of a blank, which is the same stack with a layer of HfO₂, less this stack's. In trials with P alone, no chain of bonds joined the silica to the hafnia in 3 of 16 cells. The shift of such a cell is that of two separate faces with the oxide between them, and not of a bonded gate stack.", "check_against_measurements": "This method missed its check: for six elements, differences between mean shifts were 0.32 V off, where 0.25 was allowed and predicting no change gives 0.44. That supports a large change's direction, and not its size. The other quantities are unchecked. No measured shift was compared for P. No measured shift was compared for Zr.", "limits": "There is no silicon channel, gate metal or fixed charge, and the layer was put at the interface by hand. The potentials have no explicit long-range electrostatics. PET-MAD's energies favour large dipoles more than r²SCAN's do, so it probably exaggerates differences between layers. The slab's free faces can set its gap. The melt's height is fixed by an assumed volume for each oxide, which the added thickness mostly repeats.", "note": "This is one small glass. Its step scatters from glass to glass by 0.6 to 1.2 V, depending on the layer, so only the mean of many is a prediction. A state's shares are as the DFT code divides it among the atoms, and another division would give other shares.", "zero_of_the_shifts": "The blank only adds HfO₂ to HfO₂, which should shift nothing, yet its vacuum step lies 0.26 ± 0.05 V from that of the stack with no layer, for an unknown cause. So the zero of these shifts is unsure by about that much, and those from the blank were mostly more negative than the measured ones.", "threshold_shift_of_all_cells_V": {"mean": -0.347, "standard_error": 0.082, "cells": 127, "mean_from_the_stack_with_no_layer": -0.082}, "r2SCAN": {"vacuum_step_hafnia_less_silica_eV": 0.431, "slab_gap_eV": 3.382, "highest_filled_state_shares": {"O": 0.95, "Si": 0.0, "Hf": 0.05, "Zr": 0.0, "P": 0.0}, "lowest_empty_state_shares": {"O": 0.46, "Si": 0.14, "Hf": 0.0, "Zr": 0.38, "P": 0.02}, "threshold_shift_V": -2.256, "largest_force_left_eV_per_angstrom": 0.115, "dopants": {"P": {"effective_coordination_number": 3.9, "oxygen_bond_angstrom": 1.541, "share_of_its_oxygens_on_Si": 0.44, "share_of_its_oxygens_on_Hf": 0.12}, "Zr": {"effective_coordination_number": 5.1, "oxygen_bond_angstrom": 2.071, "share_of_its_oxygens_on_Si": 0.15, "share_of_its_oxygens_on_Hf": 0.55}}, "Si_O_Si_bridges": 43, "oxygens_on_one_Si": 10, "O_O_bonds": 0}, "structure_from_the_learned_potentials": {"cell_angstrom": [10.5, 10.5, 30.0], "elements": "O Si O O O O O O Si Si O O O Si O O O Si O O Si O O O Si Si O Si Si Si Si O O O O O O Si Si O Si O Si O O O O O Si Si O O O Si O O O Si O O Si O Si O O Si Si O O O O O Hf O O O Hf O O O O O O O O O Hf O Hf O O O O O O O Hf O O O O O Hf O Hf O O O Hf O Hf Hf Hf O O O Hf O Hf Hf O O O Hf Hf O Hf O Hf O O Hf O O O Hf O Hf Hf Hf O Hf O O Zr O P Zr O Zr O O P O P O Zr O O O O O O O O O P O O O", "tags": "11000011000111110101000110110001100010001001010111000100100101010110100021211122221122221212212211122111121222221212111121122122212211111212211111111111111111111111111111", "positions_angstrom": [[0.436, 3.99, 12.217], [0.751, 1.147, 9.409], [7.84, 9.416, 5.832], [8.157, 5.403, 7.621], [1.144, 0.239, 6.078], [3.814, 4.537, 5.819], [6.177, 7.005, 12.512], [6.272, 0.811, 10.008], [5.002, 1.686, 6.354], [2.759, 5.348, 6.781], [5.724, 2.92, 5.608], [5.209, 2.332, 12.528], [4.01, 9.834, 10.185], [6.446, 8.088, 13.707], [5.642, 7.825, 15.063], [6.092, 8.513, 10.4], [7.448, 3.324, 9.129], [0.217, 5.209, 11.161], [1.737, 1.59, 8.2], [5.99, 9.591, 13.221], [8.158, 5.497, 5.993], [0.932, 2.723, 5.88], [3.029, 6.828, 6.2], [9.631, 4.907, 9.944], [0.158, 8.133, 11.611], [9.995, 9.21, 8.884], [9.77, 8.632, 10.355], [1.23, 2.63, 11.81], [6.322, 9.556, 6.398], [4.019, 7.942, 6.816], [8.679, 4.283, 8.671], [5.587, 5.915, 10.052], [10.258, 6.584, 11.854], [1.177, 5.092, 6.68], [6.14, 9.698, 8.015], [0.122, 8.522, 5.835], [1.344, 1.691, 13.151], [4.744, 5.787, 8.678], [5.435, 4.437, 6.062], [9.903, 0.354, 8.933], [5.472, 7.175, 11.089], [5.652, 0.36, 5.737], [0.051, 3.935, 6.458], [4.106, 4.74, 11.991], [9.838, 3.474, 7.853], [5.048, 3.182, 10.094], [8.956, 8.503, 7.871], [1.614, 0.217, 10.392], [2.632, 9.718, 11.088], [6.138, 2.304, 9.283], [4.578, 7.365, 8.252], [5.369, 8.294, 5.984], [9.338, 4.465, 5.504], [9.416, 8.585, 14.298], [8.583, 6.984, 5.593], [2.973, 9.179, 6.725], [0.346, 2.285, 10.481], [1.333, 9.26, 6.682], [5.412, 1.902, 7.899], [2.776, 2.699, 11.333], [9.041, 8.372, 6.249], [8.036, 7.86, 13.953], [1.845, 1.586, 6.581], [10.27, 8.918, 12.964], [5.596, 4.886, 7.625], [4.309, 3.18, 11.526], [5.608, 9.849, 9.596], [3.397, 1.702, 6.171], [1.719, 8.364, 11.219], [3.217, 5.222, 8.364], [0.969, 8.95, 8.239], [6.674, 5.241, 5.364], [6.5, 7.789, 24.21], [1.835, 8.237, 19.472], [10.456, 6.05, 24.583], [9.257, 7.559, 18.985], [0.126, 0.86, 17.081], [9.211, 2.693, 20.978], [2.398, 9.547, 24.63], [5.203, 9.538, 24.58], [2.717, 4.291, 22.806], [10.498, 4.302, 22.62], [4.328, 0.965, 18.998], [6.604, 2.581, 20.803], [2.399, 6.041, 24.624], [7.973, 0.792, 22.819], [6.499, 0.79, 24.206], [7.645, 9.543, 24.636], [10.432, 4.282, 20.55], [0.004, 0.793, 22.623], [6.818, 8.205, 18.352], [10.449, 2.554, 24.574], [2.723, 0.792, 22.815], [3.98, 9.347, 17.098], [5.254, 7.783, 22.622], [7.976, 7.796, 22.826], [2.877, 6.347, 19.179], [9.039, 4.498, 19.047], [4.006, 4.369, 18.938], [5.246, 4.288, 22.614], [2.393, 2.546, 24.625], [1.439, 0.107, 15.013], [5.649, 0.764, 20.53], [4.13, 9.592, 20.839], [3.197, 9.721, 18.868], [0.006, 7.808, 22.63], [1.437, 3.089, 20.116], [7.97, 4.298, 22.813], [3.837, 6.04, 23.097], [7.64, 2.543, 24.625], [9.088, 6.046, 23.11], [1.249, 4.295, 24.203], [5.592, 7.789, 20.569], [5.252, 0.785, 22.619], [9.599, 9.916, 17.735], [5.202, 6.034, 24.575], [8.28, 9.466, 19.188], [9.78, 2.06, 18.272], [0.074, 7.66, 20.508], [2.813, 2.505, 18.982], [5.198, 2.541, 24.572], [1.23, 5.855, 20.118], [2.239, 3.51, 17.216], [1.255, 7.796, 24.213], [1.25, 0.795, 24.208], [4.021, 6.088, 20.914], [3.839, 9.542, 23.102], [7.645, 6.039, 24.634], [9.083, 2.547, 23.1], [7.279, 0.757, 19.093], [10.455, 9.554, 24.594], [3.833, 2.542, 23.096], [4.05, 2.621, 20.898], [9.165, 6.033, 16.72], [6.706, 9.432, 20.718], [5.179, 4.533, 17.2], [1.854, 0.712, 18.278], [6.495, 4.29, 24.202], [8.142, 2.593, 19.283], [9.092, 9.546, 23.114], [2.724, 7.794, 22.818], [5.409, 4.175, 20.508], [4.292, 4.091, 15.516], [9.446, 9.355, 20.841], [5.255, 7.849, 17.008], [8.976, 9.994, 14.977], [3.029, 5.876, 12.049], [2.457, 4.918, 15.87], [2.567, 6.033, 13.452], [7.973, 6.097, 18.488], [0.486, 5.216, 15.129], [9.275, 1.766, 15.649], [2.283, 0.622, 13.889], [1.232, 6.428, 17.038], [8.261, 0.91, 14.931], [10.346, 7.696, 15.304], [5.69, 0.921, 13.847], [3.766, 6.143, 17.116], [4.335, 7.783, 19.007], [6.507, 3.707, 18.511], [6.854, 0.796, 15.613], [9.4, 6.079, 21.097], [2.754, 10.164, 12.688], [3.642, 1.141, 14.376], [1.908, 5.564, 10.962], [6.448, 5.994, 17.056], [0.002, 6.318, 16.091], [7.829, 1.311, 13.519], [3.843, 7.108, 11.464], [6.554, 6.015, 20.128]]}, "structure_after_r2SCAN": {"cell_angstrom": [10.5, 10.5, 30.0], "elements": "O Si O O O O O O Si Si O O O Si O O O Si O O Si O O O Si Si O Si Si Si Si O O O O O O Si Si O Si O Si O O O O O Si Si O O O Si O O O Si O O Si O Si O O Si Si O O O O O Hf O O O Hf O O O O O O O O O Hf O Hf O O O O O O O Hf O O O O O Hf O Hf O O O Hf O Hf Hf Hf O O O Hf O Hf Hf O O O Hf Hf O Hf O Hf O O Hf O O O Hf O Hf Hf Hf O Hf O O Zr O P Zr O Zr O O P O P O Zr O O O O O O O O O P O O O", "tags": "11000011000111110101000110110001100010001001010111000100100101010110100021211122221122221212212211122111121222221212111121122122212211111212211111111111111111111111111111", "positions_angstrom": [[0.452, 4.062, 12.159], [0.733, 1.169, 9.398], [7.84, 9.416, 5.832], [8.157, 5.403, 7.621], [1.144, 0.239, 6.078], [3.814, 4.537, 5.819], [6.178, 7.138, 12.449], [6.254, 0.858, 10.006], [5.002, 1.686, 6.354], [2.759, 5.348, 6.781], [5.724, 2.92, 5.608], [5.187, 2.537, 12.407], [4.001, 9.879, 10.144], [6.448, 8.385, 13.481], [5.502, 8.347, 14.753], [6.105, 8.539, 10.308], [7.448, 3.324, 9.129], [0.189, 5.284, 11.124], [1.737, 1.59, 8.2], [6.07, 9.834, 12.81], [8.158, 5.497, 5.993], [0.932, 2.723, 5.88], [3.029, 6.828, 6.2], [9.602, 4.954, 9.923], [0.16, 8.174, 11.573], [9.995, 9.21, 8.884], [9.734, 8.621, 10.33], [1.208, 2.698, 11.715], [6.322, 9.556, 6.398], [4.019, 7.942, 6.816], [8.679, 4.283, 8.671], [5.623, 5.93, 10.028], [10.239, 6.638, 11.851], [1.177, 5.092, 6.68], [6.14, 9.698, 8.015], [0.122, 8.522, 5.835], [1.339, 1.727, 13.004], [4.744, 5.787, 8.678], [5.435, 4.437, 6.062], [9.903, 0.354, 8.933], [5.49, 7.223, 11.016], [5.652, 0.36, 5.737], [0.051, 3.935, 6.458], [4.022, 4.858, 11.871], [9.838, 3.474, 7.853], [5.001, 3.272, 9.979], [8.956, 8.503, 7.871], [1.606, 0.27, 10.389], [2.624, 9.744, 11.048], [6.122, 2.34, 9.275], [4.578, 7.365, 8.252], [5.369, 8.294, 5.984], [9.338, 4.465, 5.504], [9.399, 8.923, 14.171], [8.583, 6.984, 5.593], [2.973, 9.179, 6.725], [0.298, 2.339, 10.414], [1.333, 9.26, 6.682], [5.412, 1.902, 7.899], [2.734, 2.802, 11.19], [9.041, 8.372, 6.249], [8.017, 8.186, 13.831], [1.845, 1.586, 6.581], [10.328, 9.062, 12.857], [5.596, 4.886, 7.625], [4.247, 3.31, 11.403], [5.6, 9.898, 9.584], [3.397, 1.702, 6.171], [1.707, 8.39, 11.12], [3.217, 5.222, 8.364], [0.969, 8.95, 8.239], [6.674, 5.241, 5.364], [6.219, 8.334, 23.759], [1.536, 8.75, 18.979], [10.175, 6.595, 24.132], [9.024, 8.137, 18.503], [-0.078, 1.392, 16.764], [8.98, 3.224, 20.537], [2.117, 10.092, 24.18], [4.922, 10.083, 24.129], [2.436, 4.836, 22.356], [10.216, 4.847, 22.169], [4.09, 1.465, 18.56], [6.334, 3.126, 20.398], [2.118, 6.586, 24.174], [7.692, 1.337, 22.368], [6.218, 1.334, 23.756], [7.364, 10.088, 24.185], [10.176, 4.839, 20.127], [-0.278, 1.338, 22.172], [6.502, 8.73, 18.048], [10.168, 3.099, 24.123], [2.442, 1.336, 22.364], [3.776, 9.873, 16.69], [4.972, 8.328, 22.171], [7.694, 8.341, 22.375], [2.548, 6.834, 18.75], [8.778, 5.007, 18.644], [3.737, 4.895, 18.465], [4.965, 4.833, 22.163], [2.112, 3.09, 24.174], [1.434, 0.231, 14.908], [5.396, 1.31, 20.105], [3.85, 10.091, 20.384], [2.94, 10.22, 18.449], [-0.276, 8.352, 22.18], [1.18, 3.717, 19.559], [7.688, 4.842, 22.362], [3.556, 6.585, 22.646], [7.359, 3.088, 24.174], [8.806, 6.591, 22.659], [0.968, 4.84, 23.752], [5.303, 8.334, 20.132], [4.971, 1.33, 22.168], [9.291, 10.5, 17.335], [4.921, 6.579, 24.124], [7.993, 10.01, 18.788], [9.479, 2.631, 17.798], [-0.194, 8.215, 20.075], [2.591, 3.004, 18.542], [4.917, 3.086, 24.121], [0.985, 6.442, 19.862], [2.008, 3.809, 16.697], [0.974, 8.341, 23.762], [0.968, 1.34, 23.757], [3.744, 6.594, 20.475], [3.557, 10.087, 22.651], [7.364, 6.584, 24.183], [8.802, 3.092, 22.649], [7.01, 1.297, 18.679], [10.174, 10.099, 24.143], [3.552, 3.087, 22.645], [3.768, 3.149, 20.438], [8.916, 6.379, 16.388], [6.422, 9.981, 20.327], [4.996, 5.05, 16.782], [1.584, 1.204, 17.974], [6.214, 4.835, 23.751], [7.876, 3.129, 18.882], [8.81, 10.091, 22.663], [2.442, 8.339, 22.367], [5.119, 4.715, 20.08], [4.124, 4.517, 15.123], [9.167, 9.904, 20.408], [4.99, 8.332, 16.672], [9.02, 10.421, 14.608], [2.977, 6.006, 11.89], [2.277, 5.311, 15.475], [2.485, 6.229, 13.27], [7.74, 6.636, 18.196], [0.29, 5.716, 14.804], [9.302, 2.241, 15.106], [2.282, 0.696, 13.784], [0.983, 6.621, 16.909], [8.285, 1.31, 14.512], [10.261, 8.149, 15.304], [5.676, 1.077, 13.634], [3.53, 6.617, 16.622], [4.015, 8.245, 18.577], [6.24, 4.206, 18.108], [6.921, 1.151, 15.286], [9.065, 6.648, 20.601], [2.741, 10.162, 12.641], [3.637, 1.272, 14.186], [1.853, 5.669, 10.826], [6.241, 6.534, 16.724], [-0.204, 6.669, 15.899], [7.766, 1.603, 13.113], [3.84, 7.197, 11.309], [6.267, 6.533, 19.733]]}, "run_times": ["melt and quench of 2 cells with the learned potential PET-MAD, 64 runs (170 atoms): 2,089 to 5,265 s each on 4 vCPUs (AMD EPYC, Intel Xeon).", "r²SCAN relaxation, 128 runs (170 atoms): 126 to 1,198 s each on 16 vCPUs (AMD EPYC, Intel Xeon).", "HSE06 single point, 4 runs (170 atoms): 763 to 935 s each on 16 vCPUs (Intel Xeon)."]}